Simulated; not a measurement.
{"formula": "AlAs", "crystal": "AlAs", "space_group": "F-43m", "property": "how much a point defect lowers the lattice thermal conductivity", "of": {"defect": "N on As's site", "site": "4c (0.25, 0.25, 0.25)", "charge": 0, "unpaired_electrons": 0, "guest's_distance_from_that_site_in_r²SCAN_Å": 0.0, "masses_amu": {"N": 14.0, "As": 74.9}, "1e20_per_cm3_as_percent_of_the_atoms": 0.23}, "series": ["Defects on As's site in AlAs, at a charge of 0, as scatterers of heat", "N on As's site in AlAs, at each charge, as a scatterer of heat", "N on As's site in different crystals, at a charge of 0, as a scatterer of heat"], "method": {"programs": "VASP 6.6.1 for the forces, phono3py 4.13 for three-phonon scattering and the Boltzmann equation, FourPhonon 1.3 for four-phonon scattering, and our own scripts for the sum over the three lowest branches, isotope scattering (by Tamura's formula), relaxations, force constants and T-matrix", "steps": ["The defect's spin and starting structure were taken from a separate search of ours in VASP, among several structures. By that search's energies in r²SCAN, set against HSE06's band edges, this is its stable charge for Fermi levels from 0 to 2.09 eV above the valence-band top, in a gap of 2.09 eV.", "It was relaxed in r²SCAN in supercells of 64 and 216 sites, and from r²SCAN's structure in HSE06 and in PBEsol in 64, each at that method's own lattice constants. Since one k-point can distort a defect in the small supercell, r²SCAN relaxed it there with 4 symmetric ones, and the force that one alone then leaves was taken out of the other two methods' relaxations. Its distances and stretching constants are given for the large supercell in r²SCAN, and for the small one in the other two.", "In each of those, force constants were calculated for the guest and its first neighbours, and for any far-moved or spin-bearing atoms and their neighbours, by moves of ±0.02 Å, with symmetry used for equivalent atoms. HSE06 and PBEsol take the change from the small supercell to the large one from r²SCAN. Further out, to about 11 Å, the change in the force constants comes from the defect's strain and the pure crystal's third-order constants.", "Each phonon's rate of scattering is the T-matrix's, which holds to all orders for one defect in an endless crystal (after Mingo and others, 2010). It's averaged over the defect's orientations, multiplied by the concentration, and added to the phonon's other rates. A rate that is given for a frequency is a weighted mean over the phonons within about 12% of it, each scaled to it as the fourth power (or within about 20% and as the square, for the pure crystal's). So near a sharp resonance it can be far from the rate at that very frequency. Mass and bonds interfere, so their separate parts don't add up to the whole. A resonance here is a frequency at which one scattering channel's phase shift rises through an odd multiple of π/2, where that channel scatters as strongly as it can. It may be sharp or very broad, and is counted only if the shift goes on by at least 0.1π before it falls back. The shifts are found with the crystal's spectrum smoothed over about 0.2% of its highest frequency, so a resonance that needs a sharper feature of that spectrum, such as a flat band's edge, isn't counted. In 200 tests on coarser grids of frequencies and wavevectors, 96% gave the same result within 3%. In the others the lowest resonance moved by up to 60%, or was found on only one grid.", "The pure crystal was relaxed in each method, at 0 K and with no thermal expansion. HSE06's was relaxed in r²SCAN with the hybrid's change in the forces and stress added, as found in a supercell of 64 atoms.", "Its harmonic force constants come from moving each atom by ±0.02 Å, in r²SCAN in a supercell of 216 atoms. HSE06's and PBEsol's are those, plus the method's own difference from r²SCAN in 64 atoms. Each supercell has one k-point, away from Γ, and a cutoff of 420 eV. The dipoles' long-range part has VASP's Born charges in PBEsol, and the electronic permittivity in r²SCAN from our DFT code. It's multiplied by 0.99 in HSE06 and 0.89 in PBEsol, as fitted to their distant force constants.", "Its third- and fourth-order constants were fitted to the forces in small, randomly shaken supercells, in r²SCAN and in PBEsol. HSE06 has no fit of its own. It takes r²SCAN's, with the third order multiplied by 1.01, the ratio of the two methods' cubic forces in one shaken supercell.", "The conductivity is the lattice's alone, with three-phonon, four-phonon and natural isotope scattering, and is a mean over directions unless one is named. Relaxation times were summed over a mesh of 29,791 wavevectors, except in the three lowest branches, which our own script summed over 6,000 distinct ones that crowd towards Γ. There the three- and four-phonon rates are interpolated, with the three-phonon ones near Γ calculated on meshes two and four times as fine. For longer waves than were calculated, both are taken to fall as the square of the frequency. What the full solution of the Boltzmann equation adds to the relaxation times' result was taken from a mesh of 9,261 wavevectors, and the tunnelling between branches was added."], "known_error": "This method missed our pass mark against measurements at 300 K. For 11 impurities that give few free carriers, r²SCAN's added thermal resistivity is typically off by a factor of 1.6, either way, where the mark was 1.5. The worst three are off by 2.5 to 3, and the conductivity itself typically by 22%. Of 21 pairs of their samples that differ clearly, 15 are in the right order. A twelfth impurity gave no result. The change in the force constants is cut off beyond the nearest atoms, in every method alike. Against r²SCAN's own forces for a frozen sound wave, on ten dopants, that put the bonds' part of the scattering off by about 10% in the middle of the acoustic band, and by a typical factor of 1.5 (2.7 at worst) at the lowest frequencies tested, either way. Against published calculations of 12 defects, r²SCAN's added resistivity is within 40% for nine. For three shallow dopants it's about two to four times smaller than theirs, which we haven't explained."}, "results": {"r²SCAN": {"mean_conductivity_at_300_K_W_per_m_K": {"pure": 99.9, "1e17 per cm³": 99.7, "1e18 per cm³": 97.9, "1e19 per cm³": 84.6, "1e20 per cm³": 47.7, "1e21 per cm³": 18.3}, "defects_per_cm3_that_lower_it_by": {"a tenth": 5.8e+18, "half": 8.8e+19}, "with_1e20_defects_per_cm3": {"fall_at_300_K_percent": 52, "added_thermal_resistivity_at_300_K_m_K_per_kW": 11, "conductivity_at_300_K_with_part_of_the_scattering_W_per_m_K": {"the change of mass alone": 59.2, "the change of the bonds alone": 56.5}, "other_conductivities_W_per_m_K": {"at 200 K": {"pure": 173, "with_defects": 67.3}, "at 400 K": {"pure": 68.4, "with_defects": 37.6}, "at 600 K": {"pure": 39.9, "with_defects": 26.4}, "with boundaries that limit free paths to 20 nm, at 300 K": {"pure": 9.52, "with_defects": 6.88}, "with boundaries that limit free paths to 100 nm, at 300 K": {"pure": 27.6, "with_defects": 15.2}, "with boundaries that limit free paths to 1000 nm, at 300 K": {"pure": 68.7, "with_defects": 31.2}}, "below_which_half_of_the_heat_is_carried_by_relaxation_times_at_300_K": {"frequency_THz": {"pure": 2.5}, "free_path_nm": {"pure": 350}}, "mean_scattering_rates_of_phonons_at_300_K_per_ns": {"0.5 THz": {"by_the_defects": 0.013, "by_their_mass_alone": 0.01, "by_their_bonds_alone": 0.0031, "in_the_pure_crystal": 1.0}, "1 THz": {"by_the_defects": 0.25, "by_their_mass_alone": 0.16, "by_their_bonds_alone": 0.073}, "1.5 THz": {"by_the_defects": 1.6, "by_their_mass_alone": 0.84, "by_their_bonds_alone": 0.74, "in_the_pure_crystal": 4.8}, "2 THz": {"by_the_defects": 6.9, "by_their_mass_alone": 2.9, "by_their_bonds_alone": 4.0, "in_the_pure_crystal": 7.1}, "3 THz": {"by_the_defects": 50, "by_their_mass_alone": 19, "by_their_bonds_alone": 40, "in_the_pure_crystal": 18}, "4 THz": {"by_the_defects": 110, "by_their_mass_alone": 60, "by_their_bonds_alone": 93, "in_the_pure_crystal": 54}}}, "lowest_resonance": "none up to 4.5 THz, below which over 90% of the pure crystal's heat is carried", "the_guest's_neighbours": [{"to": "4 Al", "distance_Å": 2.02}], "As's_neighbours_in_the_pure_crystal": [{"to": "4 Al", "distance_Å": 2.46, "stretching_constant_eV_per_Å2": 5.8}], "principal_stiffnesses_against_moving_that_atom_alone_eV_per_Å2": {"N": [11.3, 11.3, 11.3], "As in the pure crystal": [11.1, 11.1, 11.1]}}, "HSE06": {"mean_conductivity_at_300_K_W_per_m_K": {"pure": 99.6, "1e17 per cm³": 99.4, "1e18 per cm³": 97.6, "1e19 per cm³": 84.5, "1e20 per cm³": 47.8, "1e21 per cm³": 18.1}, "defects_per_cm3_that_lower_it_by": {"a tenth": 5.9e+18, "half": 8.9e+19}, "with_1e20_defects_per_cm3": {"fall_at_300_K_percent": 52, "added_thermal_resistivity_at_300_K_m_K_per_kW": 11, "conductivity_at_300_K_with_part_of_the_scattering_W_per_m_K": {"the change of mass alone": 59.4, "the change of the bonds alone": 56.8}, "other_conductivities_W_per_m_K": {"at 200 K": {"pure": 173, "with_defects": 67.5}, "at 400 K": {"pure": 68.3, "with_defects": 37.7}, "at 600 K": {"pure": 40.2, "with_defects": 26.5}, "with boundaries that limit free paths to 20 nm, at 300 K": {"pure": 9.58, "with_defects": 6.86}, "with boundaries that limit free paths to 100 nm, at 300 K": {"pure": 27.6, "with_defects": 15.1}, "with boundaries that limit free paths to 1000 nm, at 300 K": {"pure": 68.2, "with_defects": 31.1}}, "below_which_half_of_the_heat_is_carried_by_relaxation_times_at_300_K": {"frequency_THz": {"pure": 2.5}, "free_path_nm": {"pure": 360}}, "mean_scattering_rates_of_phonons_at_300_K_per_ns": {"0.5 THz": {"by_the_defects": 0.013, "by_their_mass_alone": 0.01, "by_their_bonds_alone": 0.0029, "in_the_pure_crystal": 1.1}, "1 THz": {"by_the_defects": 0.25, "by_their_mass_alone": 0.16, "by_their_bonds_alone": 0.072}, "1.5 THz": {"by_the_defects": 1.6, "by_their_mass_alone": 0.85, "by_their_bonds_alone": 0.73, "in_the_pure_crystal": 4.5}, "2 THz": {"by_the_defects": 6.9, "by_their_mass_alone": 2.9, "by_their_bonds_alone": 4.0, "in_the_pure_crystal": 7.2}, "3 THz": {"by_the_defects": 52, "by_their_mass_alone": 20, "by_their_bonds_alone": 43, "in_the_pure_crystal": 19}, "4 THz": {"by_the_defects": 110, "by_their_mass_alone": 61, "by_their_bonds_alone": 96, "in_the_pure_crystal": 46}}}, "lowest_resonance": "none up to 4.5 THz, below which over 90% of the pure crystal's heat is carried", "the_guest's_neighbours": [{"to": "4 Al", "stretching_constant_eV_per_Å2": 3.0}], "As's_neighbours_in_the_pure_crystal": [{"to": "4 Al", "distance_Å": 2.46, "stretching_constant_eV_per_Å2": 5.9}], "principal_stiffnesses_against_moving_that_atom_alone_eV_per_Å2": {"N": [11.6, 11.6, 11.6], "As in the pure crystal": [11.3, 11.3, 11.3]}}, "PBEsol": {"mean_conductivity_at_300_K_W_per_m_K": {"pure": 70.6, "1e17 per cm³": 70.5, "1e18 per cm³": 69.7, "1e19 per cm³": 62.8, "1e20 per cm³": 39.2, "1e21 per cm³": 15.7}, "defects_per_cm3_that_lower_it_by": {"a tenth": 8.8e+18, "half": 1.4e+20}, "with_1e20_defects_per_cm3": {"fall_at_300_K_percent": 45, "added_thermal_resistivity_at_300_K_m_K_per_kW": 11, "conductivity_at_300_K_with_part_of_the_scattering_W_per_m_K": {"the change of mass alone": 47.7, "the change of the bonds alone": 45.5}, "other_conductivities_W_per_m_K": {"at 200 K": {"pure": 122, "with_defects": 56.4}, "at 400 K": {"pure": 48.3, "with_defects": 30.2}, "at 600 K": {"pure": 28.2, "with_defects": 20.5}, "with boundaries that limit free paths to 20 nm, at 300 K": {"pure": 8.2, "with_defects": 5.89}, "with boundaries that limit free paths to 100 nm, at 300 K": {"pure": 21.5, "with_defects": 12.3}, "with boundaries that limit free paths to 1000 nm, at 300 K": {"pure": 47.8, "with_defects": 24.8}}, "below_which_half_of_the_heat_is_carried_by_relaxation_times_at_300_K": {"frequency_THz": {"pure": 2.1}, "free_path_nm": {"pure": 310}}, "mean_scattering_rates_of_phonons_at_300_K_per_ns": {"0.5 THz": {"by_the_defects": 0.017, "by_their_mass_alone": 0.013, "by_their_bonds_alone": 0.0037, "in_the_pure_crystal": 1.4}, "1 THz": {"by_the_defects": 0.34, "by_their_mass_alone": 0.21, "by_their_bonds_alone": 0.11, "in_the_pure_crystal": 3.4}, "1.5 THz": {"by_the_defects": 2.6, "by_their_mass_alone": 1.1, "by_their_bonds_alone": 1.3, "in_the_pure_crystal": 5.1}, "2 THz": {"by_the_defects": 13, "by_their_mass_alone": 4.5, "by_their_bonds_alone": 8.7, "in_the_pure_crystal": 14}, "3 THz": {"by_the_defects": 98, "by_their_mass_alone": 36, "by_their_bonds_alone": 92, "in_the_pure_crystal": 35}, "4 THz": {"by_the_defects": 140, "by_their_mass_alone": 84, "by_their_bonds_alone": 130, "in_the_pure_crystal": 43}}}, "lowest_resonance": {"frequency_THz": 4.0}, "the_guest's_neighbours": [{"to": "4 Al"}], "As's_neighbours_in_the_pure_crystal": [{"to": "4 Al", "distance_Å": 2.46, "stretching_constant_eV_per_Å2": 5.8}], "principal_stiffnesses_against_moving_that_atom_alone_eV_per_Å2": {"N": [11.0, 11.0, 11.0], "As in the pure crystal": [10.4, 10.4, 10.4]}}}, "structure": {"host": {"cell_in_Å": {"r²SCAN": {"a": 5.677}, "HSE06": {"a": 5.676}, "PBEsol": {"a": 5.682}}, "sites_in_r²SCAN": [["Al", "4a", 0.0, 0.0, 0.0], ["As", "4c", 0.25, 0.25, 0.25]], "starting_structure": "a measured one from the Crystallography Open Database"}, "the_guest's_place_in_r²SCAN_as_fractions_of_the_cell": [0.25, 0.25, 0.25], "nearby_atoms_in_r²SCAN_in_Å_from_the_guest_with_x_along_a_and_y_in_the_plane_of_a_and_b": [["N", 0.0, 0.0, 0.0], ["Al", -1.17, -1.17, -1.17], ["Al", 1.17, 1.17, -1.17], ["Al", 1.17, -1.17, 1.17], ["Al", -1.17, 1.17, 1.17], ["As", 2.74, 2.74, -0.01], ["As", -2.74, -2.74, -0.01], ["As", -2.74, -0.01, -2.74], ["As", 0.01, 2.74, -2.74], ["As", 2.74, -0.01, 2.74], ["As", 0.01, -2.74, 2.74], ["As", 2.74, -2.74, 0.01], ["As", -0.01, -2.74, -2.74], ["As", 2.74, 0.01, -2.74], ["As", -2.74, 2.74, 0.01], ["As", -2.74, 0.01, 2.74], ["As", -0.01, 2.74, 2.74]]}, "notes": {"on all the methods": ["These values are for this defect alone, spread at random, with no clusters or precipitates. The higher concentrations may be far more than the crystal can dissolve.", "Spin–orbit coupling is left out.", "In r²SCAN, the added resistivity at 1e20 per cm³ changes by 0.82% without the finest mesh of wavevectors, by relaxation times.", "The pure crystal's own force constants and scattering rates were calculated once beforehand, in 100 core-hours, which the runs below leave out."]}, "run_times": ["r²SCAN relaxation in VASP, 2 runs (64 to 216 atoms): 332 to 1,294 s each on 32 vCPUs (AMD EPYC, Intel Xeon).", "r²SCAN relaxation in VASP (64 atoms): 63 s on 16 vCPUs (AMD EPYC).", "r²SCAN force constants in VASP (64 atoms): 739 s on 16 vCPUs (AMD EPYC).", "the change in the force constants, and the supercell's stability, 4 runs: 1 to 2 s each on 4 vCPUs (AMD EPYC, Intel Xeon).", "r²SCAN force constants in VASP, 3 runs (216 atoms): 1,332 to 2,401 s each on 32 vCPUs (AMD EPYC).", "the T-matrix, and the Boltzmann equation in phono3py, 3 runs: 353 to 431 s each on 16 vCPUs (AMD EPYC).", "the scattering's phase shifts, for any resonances, 3 runs: 88 to 98 s each on 16 vCPUs (AMD EPYC).", "HSE06 relaxation in VASP (64 atoms): 348 s on 16 vCPUs (AMD EPYC).", "HSE06 force constants in VASP (64 atoms): 1,653 s on 16 vCPUs (AMD EPYC).", "PBEsol relaxation in VASP (64 atoms): 56 s on 16 vCPUs (AMD EPYC).", "PBEsol force constants in VASP (64 atoms): 279 s on 16 vCPUs (AMD EPYC)."]}